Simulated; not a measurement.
{"formula": "Gd2MgGe2", "space_group": "P4/mbm", "property": "magnetic ground state among collinear orders", "method": {"name": "r²SCAN", "program": "dft", "known_error": "On compounds whose moments are Gd's in our tests, it told rightly whether a magnet has a net moment or is an antiferromagnet in 74 of 88, and gave a net moment to 14 of the 68 antiferromagnets. Its competing phases and elements may have used one too. Put on one zero, their energies agreed within 0.13 meV per atom in nine of ten, but about one magnetic run in fifty ended in another state."}, "notes": ["The moments are spins alone, and a site's is that within a sphere whose radius is about 0.4 of its atom's shortest bond.", "r²SCAN can choose the wrong magnetic order in a metal."], "caution": "Some of these results are doubtful; see the notes after them.", "values": {"magnetic_order": "antiferromagnetic", "kind_of_order_is_decided_in_this_method": true, "net_moment_μB_per_formula_unit": 0.0, "site_moments_μB": {"Gd": [7.15, -7.15], "Ge": [0.06, -0.06, 0.0]}, "list_of_orders": [{"order": "the ground state's order (spins opposed in none of the Gd–Gd pairs at 3.67 Å, half at 3.80 Å and none at 4.29 Å)", "energy_meV_per_magnetic_atom": -29}, {"order": "spins opposed in all of the Gd–Gd pairs at 3.67 Å, half at 3.80 Å and none at 4.29 Å", "energy_meV_per_magnetic_atom": -20}, {"order": "spins opposed in none of the Gd–Gd pairs at 3.67 Å, half at 3.80 Å and all at 4.29 Å", "energy_meV_per_magnetic_atom": -11.4}, {"order": "spins opposed in half of the Gd–Gd pairs at 3.67 Å, half at 3.80 Å and none at 4.29 Å", "energy_meV_per_magnetic_atom": -11.2}, {"order": "parallel spins", "energy_meV_per_magnetic_atom": 0}]}, "structure": {"cell": {"a": 7.302, "c": 4.304}, "sites": [["Gd", "4g", 0.1773, 0.6773, 0], ["Mg", "2b", 0, 0, 0.5], ["Ge", "4h", 0.3777, 0.8777, 0.5]], "relaxed_in": "r²SCAN", "starting_structure": "a measured one from the Crystallography Open Database"}, "measured": ["The measured magnetic order is antiferromagnetic (quoted by Susilo et al., 2013).", "A real order can be non-collinear, or repeat over a longer distance than any of the few arrangements that are calculated."], "ground_state": {"method": "r²SCAN", "program": "dft", "energy_above_hull_meV_per_atom": 0}, "notes_on_the_results": {"notes": ["By their coarse meshes of k-points, the list's energies can be several meV off.", "Spins are parallel out to 3.66 Å, and opposed in half of the Gd–Gd pairs at 3.80 Å and in none at 4.30 Å. The spins form alternating (110) layers, 1.5 to 1.8 Å apart.", "This is the lowest state found from 11 collinear starts. The list's distances and energies, per Gd, are from rougher runs with fewer k-points, on the structure relaxed from parallel spins. With the two compared states relaxed and with the full k-points, this state lies 31 meV per Gd below parallel spins. The list leaves out further states, from −8.9 up."]}}